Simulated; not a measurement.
{"formula": "ZnP2", "space_group": "P2_1/c", "property": "point defect", "of": {"defect": "As on P's site", "site": ["P", "4e", 0.3756, 0.573, 0.7165]}, "method": {"name": "HSE06 supercell at one k-point, with the atoms relaxed from where r²SCAN left them after a search in PBEsol, and corrected for its size, with r²SCAN's changes of energy in a larger supercell of 96 atoms", "program": "VASP 6.6.1, with our DFT code for the band gap and the permittivities, and pydefect 0.10.1 for the correction", "known_error": "This sort of defect wasn't checked systematically, but donors' levels deeper than 0.1 eV were 0.3 eV from measured ones on average, and anion vacancies' 0.5 eV; those tests had no larger supercell and no relaxation in the hybrid."}, "notes": ["An electron that might trap itself beside it wasn't sought. Only the nearest neighbours are listed, so longer bonds may be left out. An element's sites are numbered in the order in which the structure lists them."], "caution": "Some of these results are doubtful; see the notes after them.", "structure": {"cell": {"a": 8.811, "b": 7.264, "c": 7.533, "beta": 102.34}, "sites": [["Zn", "4e", 0.082, 0.2471, 0.3945], ["Zn", "4e", 0.3923, 0.5962, 0.2243], ["P", "4e", 0.0766, 0.744, 0.8948], ["P", "4e", 0.2351, 0.5191, 0.44], ["P", "4e", 0.242, 0.5157, 0.9282], ["P", "4e", 0.3756, 0.573, 0.7165]], "relaxed_in": "r²SCAN", "starting_structure": "a calculated one from the Materials Project"}, "values": {"host_band_gap_eV": 1.44, "stable_charges": [0], "transition_levels": []}, "ground_state": {"method": "r²SCAN", "program": "our DFT code", "energy_above_hull_meV_per_atom": 0, "magnetic_order": "none"}, "notes_on_the_results": {"notes": ["Charges from +2 to −2 were calculated, in a supercell of 48 atoms whose images lie 10.3 Å apart. There, at one mean-value k-point, away from Γ, VASP relaxed 61 defect structures with PBEsol, and then, with r²SCAN, the best at each charge that the defect held. A relaxation stops, often at its first step in the second functional, once it is predicted to gain under 4 meV more in the first or 8 meV in the second, and that gain is counted. One that runs out of steps may have up to 50 meV left. The size correction (after Kumagai and Oba) uses a static permittivity of 9.7 to 10.9 by axis. Each of three sites of P had its own search through the charges. The numbers here are for the site P4, on which the defect costs least in r²SCAN, to within 0.1 eV, in mid-gap. Of the four sites that P has, only three were calculated.", "VASP then relaxed the perfect cell and two of the defect's structures in HSE06, on the same lattice. The perfect cell's atoms moved by up to 0.02 Å, which gained 0.05 eV, and the defect's structures were given the same moves beforehand. The valence-band top is the perfect cell's highest level, moved by r²SCAN's step from its k-point to the true top. The gap of 1.44 eV is HSE06's by our DFT code on r²SCAN's structure, less the 0.01 eV by which relaxing narrowed it at the cell's k-point.", "With r²SCAN, VASP also relaxed the states that are stable or nearly so in a larger supercell, of 96 atoms whose images lie 12.6 Å apart, and corrected them likewise. That changed their energies by −0.01 eV at 0. HSE06 wasn't run in that cell, and its energies at those charges are given the same changes.", "The defect is neutral at every Fermi level, with no level found in the gap. No positive state was found to be stable in the gap. No negative state was found to be stable in the gap (though the crossing (0/−2) lies only 0.31 eV inside the conduction band).", "Counting from the valence-band top, the study from r²SCAN's energies, in HSE06's gap of 1.45 eV on r²SCAN's structure, has no level in the gap.", "At a charge of 0, it has 2 P at 2.30 Å and 2 Zn at 2.40 to 2.47 Å, where P had 2 P at 2.20 Å and 2 Zn at 2.35 to 2.41 Å.", "The defect's own relaxation in HSE06 gained 0.00 eV at 0 and 0.00 eV at −2.", "The levels on the other sites are only for information, and are from r²SCAN's energies in the first supercell, counted from HSE06's valence-band top. On P3 it costs 0.03 eV more in mid-gap, and has no level in the gap. On P1 it costs 0.17 eV more in mid-gap, and has no level in the gap.", "Another form of this crystal is 1 meV per atom lower, so this one may be unstable to a distortion that this supercell can't hold.", "The remaining notes are on the crystal's structure and ground state.", "At its size, the gap in r²SCAN is typically 20 to 40% too narrow, by our tests, and can be under half the real one."]}, "run_times": {"this_property": ["Our DFT code, r²SCAN single point (24 atoms, 24 k-points): 12 s on 4 vCPUs (AMD EPYC).", "Our DFT code, HSE06 single point with band energies (24 atoms, 36 k-points, bands at 2 k-points): 2.0 min on 32 vCPUs (AMD EPYC).", "Our DFT code, r²SCAN single point with band energies (24 atoms, 40 k-points, bands at 4 k-points): 10 s on 16 vCPUs (AMD EPYC).", "Our DFT code, r²SCAN DFPT Γ-point phonons, permittivity and Born charges with their ground state (24 atoms, 54 k-points, 250-point k-mesh for the density and further k-points of its own for the field's response): 8.6 min on 16 vCPUs (AMD EPYC).", "pydefect, finite-size charge corrections, 62 runs: 2 to 5 s each on 4 vCPUs, summing to 2.6 min.", "Its runs, timed or not, include those on the perfect crystal, and the semilocal search for the defect's structures."]}}